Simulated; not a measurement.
{"material": "amorphous Y₀.₇Ga₀.₃O₁.₅ on GaN", "family": "amorphous insulators on GaN and silicon carbide", "design": {"channel": "GaN", "host": "Y", "guest": "Ga", "share": 0.3, "nitrogen": 0}, "what": "one periodic stack of amorphous Y₀.₇Ga₀.₃O₁.₅ and GaN(0001), with two interfaces", "formula": "Ga133Y31H18N120O75", "method": "Quenched from the melt with the learned potential PET-MAD, and partly relaxed in r²SCAN with the channel's inner planes held. The barriers use this stack's line-up, HSE06 edges for the channel, and dielectric-dependent PBE0 edges for the vibrating glass. The channel is two mirrored halves, whose backs are capped with hydrogen and face each other across a gap.", "check_against_measurements": {"summary": "Barriers for holes were compared with 18 photoemission values from three groups, mostly of simple oxides on GaN. A change of insulator within one group's values was 0.63 eV off, against 1.03 eV for predicting no change, but among the metal oxides alone it was hardly better than predicting no change. Barriers for electrons failed the same check (1.6 eV off, no better than no change), and oxynitrides, the interface's own dipole and the other properties are unchecked.", "properties": {"barrier for holes": {"bar": "missed, with an error in a change of 0.63 eV, where 0.5 was allowed and predicting no change gives 1.03", "least_change_taken_as_resolved": "0.65 eV"}}, "failed": {"barrier for electrons": "an error in a change of 1.63 eV, against a bar of 0.50 and 1.60 for predicting no change"}}, "known_limit": "Against 12 measured cases on GaN and SiC, ten of this method's conduction edges were within about 0.8 eV, as often high as low. MgO's was about 3 eV too low, and that of an oxide of Al and Ti 1.5 eV too high. So a change in the barrier for electrons between insulators was no better than predicting none.", "caveats": ["By our own rule, a cell is partly crystallised if its cations' strongest Bragg peak is over half a perfect crystal's. Glassy ones have 0.15 to 0.4 of it, and some lie between.", "The hybrid's gaps of these glasses can miss those of real films by about 2 eV either way. Silica's is 9.9 eV against a measured 8.9 (Afanas'ev and Stesmans, 2000), and MgO's barriers on GaN are 2.3 eV for holes and 0.1 for electrons, against a measured 1.2 and 2.8 (Supardan and colleagues, 2019)."], "quench_ps": 13.8, "partly_crystallised": false, "strongest_bragg_peak_of_the_cations": 0.294, "barriers_ev": {"electrons": 1.197, "holes": 1.18}, "r2scan_gap_at_one_k_point_ev": 2.152, "largest_force_left_ev_angstrom": 0.057, "structure_from_learned_potential": {"lattice_angstrom": [[9.567, 5.524, 0.0], [-9.567, 5.524, 0.0], [0.0, 0.0, 46.199]], "sites_fractional": [["Ga", 0.9909, 0.4876, 0.6064], ["Ga", 0.165, 0.8281, 0.6074], ["Ga", 0.0031, 0.0031, 0.6099], ["Ga", 0.1704, 0.3396, 0.6066], ["Ga", 0.3332, 0.6676, 0.6066], ["Ga", 0.3324, 0.1651, 0.6056], ["Ga", 0.5016, 0.5018, 0.6071], ["Ga", 0.6693, 0.8348, 0.6097], ["Ga", 0.4992, 0.9998, 0.6085], ["Ga", 0.6661, 0.3355, 0.605], ["Ga", 0.8358, 0.6656, 0.6085], ["Ga", 0.8358, 0.1643, 0.6074], ["N", 0.1619, 0.66, 0.5935], ["N", 0.332, 0.9973, 0.5936], ["N", 0.1661, 0.1686, 0.5942], ["N", 0.336, 0.5027, 0.593], ["N", 0.5033, 0.835, 0.5943], ["N", 0.4965, 0.3328, 0.5925], ["N", 0.67, 0.6695, 0.5945], ["N", 0.8355, 0.9966, 0.5944], ["N", 0.6672, 0.1652, 0.5939], ["N", 0.832, 0.5013, 0.5921], ["N", 0.0012, 0.8363, 0.5949], ["N", 0.0012, 0.3278, 0.5925], ["Ga", 0.1659, 0.6657, 0.5513], ["Ga", 0.3334, 0.9993, 0.5512], ["Ga", 0.1658, 0.1665, 0.5514], ["Ga", 0.3338, 0.5003, 0.5509], ["Ga", 0.5012, 0.8338, 0.5517], ["Ga", 0.4995, 0.3336, 0.5506], ["Ga", 0.6676, 0.6676, 0.5518], ["Ga", 0.8336, 0.9989, 0.5518], ["Ga", 0.6667, 0.1659, 0.5514], ["Ga", 0.8335, 0.5009, 0.5506], ["Ga", 1.0, 0.8341, 0.552], ["Ga", 0.0, 0.3324, 0.5507], ["N", 0.0, 0.5, 0.5372], ["N", 0.1667, 0.8333, 0.5372], ["N", 0.0, 0.0, 0.5372], ["N", 0.1667, 0.3333, 0.5372], ["N", 0.3333, 0.6667, 0.5372], ["N", 0.3333, 0.1667, 0.5372], ["N", 0.5, 0.5, 0.5372], ["N", 0.6667, 0.8333, 0.5372], ["N", 0.5, 0.0, 0.5372], ["N", 0.6667, 0.3333, 0.5372], ["N", 0.8333, 0.6667, 0.5372], ["N", 0.8333, 0.1667, 0.5372], ["Ga", 0.0, 0.5, 0.4949], ["Ga", 0.1667, 0.8333, 0.4949], ["Ga", 0.0, 0.0, 0.4949], ["Ga", 0.1667, 0.3333, 0.4949], ["Ga", 0.3333, 0.6667, 0.4949], ["Ga", 0.3333, 0.1667, 0.4949], ["Ga", 0.5, 0.5, 0.4949], ["Ga", 0.6667, 0.8333, 0.4949], ["Ga", 0.5, 0.0, 0.4949], ["Ga", 0.6667, 0.3333, 0.4949], ["Ga", 0.8333, 0.6667, 0.4949], ["Ga", 0.8333, 0.1667, 0.4949], ["N", 0.1667, 0.6667, 0.481], ["N", 0.3333, 1.0, 0.481], ["N", 0.1667, 0.1667, 0.481], ["N", 0.3333, 0.5, 0.481], ["N", 0.5, 0.8333, 0.481], ["N", 0.5, 0.3333, 0.481], ["N", 0.6667, 0.6667, 0.481], ["N", 0.8333, 1.0, 0.481], ["N", 0.6667, 0.1667, 0.481], ["N", 0.8333, 0.5, 0.481], ["N", 0.0, 0.8333, 0.481], ["N", 1.0, 0.3333, 0.481], ["Ga", 0.1667, 0.6667, 0.4387], ["Ga", 0.3333, 1.0, 0.4387], ["Ga", 0.1667, 0.1667, 0.4387], ["Ga", 0.3333, 0.5, 0.4387], ["Ga", 0.5, 0.8333, 0.4387], ["Ga", 0.5, 0.3333, 0.4387], ["Ga", 0.6667, 0.6667, 0.4387], ["Ga", 0.8333, 1.0, 0.4387], ["Ga", 0.6667, 0.1667, 0.4387], ["Ga", 0.8333, 0.5, 0.4387], ["Ga", 0.0, 0.8333, 0.4387], ["Ga", 1.0, 0.3333, 0.4387], ["N", 0.0, 0.5, 0.4248], ["N", 0.1667, 0.8333, 0.4248], ["N", 0.0, 0.0, 0.4248], ["N", 0.1667, 0.3333, 0.4248], ["N", 0.3333, 0.6667, 0.4248], ["N", 0.3333, 0.1667, 0.4248], ["N", 0.5, 0.5, 0.4248], ["N", 0.6667, 0.8333, 0.4248], ["N", 0.5, 0.0, 0.4248], ["N", 0.6667, 0.3333, 0.4248], ["N", 0.8333, 0.6667, 0.4248], ["N", 0.8333, 0.1667, 0.4248], ["Ga", 0.0, 0.5, 0.3825], ["Ga", 0.1667, 0.8333, 0.3825], ["Ga", 0.0, 0.0, 0.3825], ["Ga", 0.1667, 0.3333, 0.3825], ["Ga", 0.3333, 0.6667, 0.3825], ["Ga", 0.3333, 0.1667, 0.3825], ["Ga", 0.5, 0.5, 0.3825], ["Ga", 0.6667, 0.8333, 0.3825], ["Ga", 0.5, 0.0, 0.3825], ["Ga", 0.6667, 0.3333, 0.3825], ["Ga", 0.8333, 0.6667, 0.3825], ["Ga", 0.8333, 0.1667, 0.3825], ["N", 0.1667, 0.6667, 0.3686], ["N", 0.3333, 1.0, 0.3686], ["N", 0.1667, 0.1667, 0.3686], ["N", 0.3333, 0.5, 0.3686], ["N", 0.5, 0.8333, 0.3686], ["N", 0.5, 0.3333, 0.3686], ["N", 0.6667, 0.6667, 0.3686], ["N", 0.8333, 1.0, 0.3686], ["N", 0.6667, 0.1667, 0.3686], ["N", 0.8333, 0.5, 0.3686], ["N", 0.0, 0.8333, 0.3686], ["N", 1.0, 0.3333, 0.3686], ["H", 0.3333, 1.0, 0.3465], ["H", 0.1667, 0.1667, 0.3465], ["H", 0.3333, 0.5, 0.3465], ["H", 0.5, 0.8333, 0.3465], ["H", 0.6667, 0.6667, 0.3465], ["H", 0.6667, 0.1667, 0.3465], ["H", 0.8333, 0.5, 0.3465], ["H", 0.0, 0.8333, 0.3465], ["H", 1.0, 0.3333, 0.3465], ["Ga", 0.9991, 0.5011, 0.0], ["Ga", 0.1682, 0.8346, 0.0014], ["Ga", 0.0031, 0.0006, 0.0], ["Ga", 0.1697, 0.3307, 0.9981], ["Ga", 0.3335, 0.6683, 0.9993], ["Ga", 0.3333, 0.1694, 0.9995], ["Ga", 0.4996, 0.5075, 0.9995], ["Ga", 0.6671, 0.8388, 0.9997], ["Ga", 0.4994, 0.0036, 0.9976], ["Ga", 0.6674, 0.3399, 0.0008], ["Ga", 0.8351, 0.6703, 0.0015], ["Ga", 0.8355, 0.1694, 0.0072], ["N", 0.166, 0.6655, 0.0138], ["N", 0.3357, 0.0038, 0.0138], ["N", 0.1671, 0.1663, 0.014], ["N", 0.3297, 0.5003, 0.0138], ["N", 0.4987, 0.8381, 0.0134], ["N", 0.5003, 0.3387, 0.0135], ["N", 0.6694, 0.6729, 0.0139], ["N", 0.8365, 0.0026, 0.014], ["N", 0.6669, 0.1697, 0.013], ["N", 0.8337, 0.5018, 0.0145], ["N", 0.0011, 0.835, 0.0149], ["N", 0.0036, 0.3356, 0.0137], ["Ga", 0.1672, 0.6666, 0.0561], ["Ga", 0.3339, 0.0008, 0.0559], ["Ga", 0.1671, 0.1669, 0.056], ["Ga", 0.3328, 0.5001, 0.0558], ["Ga", 0.4993, 0.8339, 0.0557], ["Ga", 0.4993, 0.3342, 0.0559], ["Ga", 0.6667, 0.6672, 0.0561], ["Ga", 0.8338, 0.9983, 0.0569], ["Ga", 0.6644, 0.1664, 0.0567], ["Ga", 0.8337, 0.5004, 0.0565], ["Ga", 0.0004, 0.8336, 0.0566], ["Ga", 0.003, 0.3356, 0.0567], ["N", 0.0, 0.5, 0.0701], ["N", 0.1667, 0.8333, 0.0701], ["N", 0.0, 0.0, 0.0701], ["N", 0.1667, 0.3333, 0.0701], ["N", 0.3333, 0.6667, 0.0701], ["N", 0.3333, 0.1667, 0.0701], ["N", 0.5, 0.5, 0.0701], ["N", 0.6667, 0.8333, 0.0701], ["N", 0.5, 0.0, 0.0701], ["N", 0.6667, 0.3333, 0.0701], ["N", 0.8333, 0.6667, 0.0701], ["N", 0.8333, 0.1667, 0.0701], ["Ga", 0.0, 0.5, 0.1124], ["Ga", 0.1667, 0.8333, 0.1124], ["Ga", 0.0, 0.0, 0.1124], ["Ga", 0.1667, 0.3333, 0.1124], ["Ga", 0.3333, 0.6667, 0.1124], ["Ga", 0.3333, 0.1667, 0.1124], ["Ga", 0.5, 0.5, 0.1124], ["Ga", 0.6667, 0.8333, 0.1124], ["Ga", 0.5, 0.0, 0.1124], ["Ga", 0.6667, 0.3333, 0.1124], ["Ga", 0.8333, 0.6667, 0.1124], ["Ga", 0.8333, 0.1667, 0.1124], ["N", 0.1667, 0.6667, 0.1263], ["N", 0.3333, 1.0, 0.1263], ["N", 0.1667, 0.1667, 0.1263], ["N", 0.3333, 0.5, 0.1263], ["N", 0.5, 0.8333, 0.1263], ["N", 0.5, 0.3333, 0.1263], ["N", 0.6667, 0.6667, 0.1263], ["N", 0.8333, 1.0, 0.1263], ["N", 0.6667, 0.1667, 0.1263], ["N", 0.8333, 0.5, 0.1263], ["N", 0.0, 0.8333, 0.1263], ["N", 1.0, 0.3333, 0.1263], ["Ga", 0.1667, 0.6667, 0.1687], ["Ga", 0.3333, 1.0, 0.1687], ["Ga", 0.1667, 0.1667, 0.1687], ["Ga", 0.3333, 0.5, 0.1687], ["Ga", 0.5, 0.8333, 0.1687], ["Ga", 0.5, 0.3333, 0.1687], ["Ga", 0.6667, 0.6667, 0.1687], ["Ga", 0.8333, 1.0, 0.1687], ["Ga", 0.6667, 0.1667, 0.1687], ["Ga", 0.8333, 0.5, 0.1687], ["Ga", 0.0, 0.8333, 0.1687], ["Ga", 1.0, 0.3333, 0.1687], ["N", 0.0, 0.5, 0.1825], ["N", 0.1667, 0.8333, 0.1825], ["N", 0.0, 0.0, 0.1825], ["N", 0.1667, 0.3333, 0.1825], ["N", 0.3333, 0.6667, 0.1825], ["N", 0.3333, 0.1667, 0.1825], ["N", 0.5, 0.5, 0.1825], ["N", 0.6667, 0.8333, 0.1825], ["N", 0.5, 0.0, 0.1825], ["N", 0.6667, 0.3333, 0.1825], ["N", 0.8333, 0.6667, 0.1825], ["N", 0.8333, 0.1667, 0.1825], ["Ga", 0.0, 0.5, 0.2249], ["Ga", 0.1667, 0.8333, 0.2249], ["Ga", 0.0, 0.0, 0.2249], ["Ga", 0.1667, 0.3333, 0.2249], ["Ga", 0.3333, 0.6667, 0.2249], ["Ga", 0.3333, 0.1667, 0.2249], ["Ga", 0.5, 0.5, 0.2249], ["Ga", 0.6667, 0.8333, 0.2249], ["Ga", 0.5, 0.0, 0.2249], ["Ga", 0.6667, 0.3333, 0.2249], ["Ga", 0.8333, 0.6667, 0.2249], ["Ga", 0.8333, 0.1667, 0.2249], ["N", 0.1667, 0.6667, 0.2387], ["N", 0.3333, 1.0, 0.2387], ["N", 0.1667, 0.1667, 0.2387], ["N", 0.3333, 0.5, 0.2387], ["N", 0.5, 0.8333, 0.2387], ["N", 0.5, 0.3333, 0.2387], ["N", 0.6667, 0.6667, 0.2387], ["N", 0.8333, 1.0, 0.2387], ["N", 0.6667, 0.1667, 0.2387], ["N", 0.8333, 0.5, 0.2387], ["N", 0.0, 0.8333, 0.2387], ["N", 1.0, 0.3333, 0.2387], ["H", 0.3333, 1.0, 0.2608], ["H", 0.1667, 0.1667, 0.2608], ["H", 0.3333, 0.5, 0.2608], ["H", 0.5, 0.8333, 0.2608], ["H", 0.6667, 0.6667, 0.2608], ["H", 0.6667, 0.1667, 0.2608], ["H", 0.8333, 0.5, 0.2608], ["H", 0.0, 0.8333, 0.2608], ["H", 1.0, 0.3333, 0.2608], ["O", 0.7326, 0.4513, 0.793], ["Ga", 0.9648, 0.8152, 0.7279], ["O", 0.1598, 0.8103, 0.6472], ["Ga", 0.5423, 0.3936, 0.7863], ["O", 0.7974, 0.8889, 0.8717], ["O", 0.8219, 0.8304, 0.7085], ["O", 0.4992, 0.8154, 0.8396], ["O", 0.2521, 0.611, 0.7876], ["O", 0.1962, 0.3571, 0.6484], ["O", 0.0774, 0.9058, 0.9094], ["O", 0.5357, 0.8032, 0.7752], ["O", 0.9763, 0.4755, 0.9604], ["O", 0.7216, 0.2154, 0.7595], ["O", 0.1898, 0.6591, 0.9058], ["Y", 0.1776, 0.9357, 0.861], ["O", 0.0055, 0.3896, 0.8939], ["O", 0.4937, 0.2672, 0.9089], ["Y", 0.6845, 0.6612, 0.6741], ["O", 0.4789, 0.9875, 0.6486], ["Ga", 0.1793, 0.1965, 0.6641], ["O", 0.638, 0.2184, 0.8458], ["O", 0.0219, 0.5005, 0.7469], ["O", 0.7345, 0.7529, 0.8068], ["O", 0.5095, 0.167, 0.6942], ["O", 0.0439, 0.9453, 0.8207], ["Y", 0.2177, 0.0019, 0.7889], ["Y", 0.4958, 0.9411, 0.8018], ["O", 0.365, 0.8715, 0.7075], ["O", 0.846, 0.6601, 0.6487], ["Y", 0.2111, 0.7421, 0.7424], ["O", 0.2743, 0.2505, 0.6993], ["O", 0.2984, 0.5029, 0.8387], ["Ga", 0.1527, 0.6533, 0.8144], ["Y", 0.4974, 0.8336, 0.6766], ["O", 0.2507, 0.1701, 0.8649], ["O", 0.2045, 0.194, 0.7858], ["Y", 0.4756, 0.6286, 0.8095], ["O", 0.8614, 0.6668, 0.9614], ["O", 0.8728, 0.0085, 0.7602], ["Y", 0.4916, 0.329, 0.6719], ["O", 0.4451, 0.6081, 0.6962], ["O", 0.5103, 0.506, 0.6468], ["O", 0.4955, 0.0357, 0.9578], ["O", 0.4475, 0.376, 0.8189], ["Y", 0.0979, 0.163, 0.7448], ["O", 0.3405, 0.6713, 0.6464], ["Y", 0.1981, 0.2756, 0.8299], ["Ga", 0.0102, 0.3949, 0.7129], ["Ga", 0.8374, 0.4997, 0.9438], ["O", 0.1526, 0.54, 0.6928], ["O", 0.8251, 0.1377, 0.6466], ["Ga", 0.2846, 0.5232, 0.6709], ["O", 0.6587, 0.8704, 0.9613], ["O", 0.8472, 0.6809, 0.7548], ["O", 0.6651, 0.023, 0.7007], ["O", 0.6568, 0.7019, 0.9183], ["O", 0.5, 0.5482, 0.9616], ["O", 0.3327, 0.4971, 0.908], ["Y", 0.707, 0.7825, 0.7589], ["O", 0.1079, 0.7547, 0.7876], ["Y", 0.7279, 0.2317, 0.67], ["O", 0.3441, 0.1853, 0.9596], ["Y", 0.148, 0.4692, 0.9319], ["Y", 0.5057, 0.469, 0.9179], ["O", 0.9773, 0.1292, 0.9122], ["Y", 0.7563, 0.4471, 0.7407], ["Y", 0.856, 0.9673, 0.8291], ["O", 0.978, 0.215, 0.7093], ["O", 0.2092, 0.7249, 0.8505], ["O", 0.3131, 0.1565, 0.6468], ["O", 0.3712, 0.9497, 0.7647], ["O", 0.0651, 0.7481, 0.7095], ["Y", 0.0052, 0.6152, 0.6695], ["Ga", 0.1211, 0.4443, 0.7707], ["O", 0.6688, 0.353, 0.9599], ["Y", 0.5473, 0.0087, 0.8691], ["Ga", 0.5052, 0.1959, 0.9431], ["Y", 0.8007, 0.3068, 0.8135], ["O", 0.7364, 0.1056, 0.893], ["O", 0.9433, 0.4356, 0.6439], ["Y", 0.8506, 0.0226, 0.6818], ["O", 0.0232, 0.0364, 0.6518], ["O", 0.7289, 0.0688, 0.8071], ["Ga", 0.5143, 0.7125, 0.9423], ["O", 0.3542, 0.0098, 0.8262], ["O", 0.3659, 0.9838, 0.8903], ["Y", 0.3499, 0.6528, 0.8742], ["O", 0.9861, 0.2831, 0.7873], ["O", 0.6258, 0.4893, 0.706], ["O", 0.9756, 0.5084, 0.8254], ["O", 0.9761, 0.1896, 0.8463], ["Y", 0.3241, 0.8538, 0.9288], ["O", 0.2166, 0.4004, 0.7446], ["O", 0.5794, 0.5001, 0.8724], ["Y", 0.4203, 0.4432, 0.7297], ["Y", 0.7598, 0.9446, 0.9158], ["Y", 0.7733, 0.6846, 0.8808], ["Ga", 0.0107, 0.8263, 0.9448], ["Y", 0.3018, 0.9758, 0.6746], ["O", 0.6781, 0.8379, 0.6516], ["Y", 0.5311, 0.0735, 0.732], ["O", 0.6404, 0.3249, 0.644], ["O", 0.8466, 0.5552, 0.9071], ["O", 0.5339, 0.5499, 0.7688], ["Y", 0.4845, 0.2803, 0.8592], ["Y", 0.0084, 0.5712, 0.875], ["O", 0.4997, 0.8249, 0.9087], ["Ga", 0.8216, 0.1323, 0.7711], ["O", 0.9451, 0.7129, 0.8536], ["O", 0.5165, 0.3005, 0.7518], ["O", 0.1646, 0.8311, 0.9618], ["O", 0.1572, 0.3069, 0.9591], ["Ga", 0.9255, 0.2086, 0.883], ["O", 0.0018, 0.9793, 0.9603], ["O", 0.3383, 0.6801, 0.959], ["Y", 0.1573, 0.1355, 0.9277], ["O", 0.8489, 0.4031, 0.7016], ["O", 0.1133, 0.9726, 0.7432], ["Y", 0.8945, 0.6824, 0.8062]]}, "structure_after_r2scan": {"lattice_angstrom": [[9.567, 5.524, 0.0], [-9.567, 5.524, 0.0], [0.0, 0.0, 46.199]], "sites_fractional": [["Ga", 0.9902, 0.4861, 0.6066], ["Ga", 0.1633, 0.8256, 0.6076], ["Ga", 0.0015, 0.0009, 0.6097], ["Ga", 0.1695, 0.3374, 0.6068], ["Ga", 0.3322, 0.6649, 0.6065], ["Ga", 0.3313, 0.1625, 0.6058], ["Ga", 0.5005, 0.4989, 0.6073], ["Ga", 0.6678, 0.8321, 0.6099], ["Ga", 0.4972, 0.9967, 0.6087], ["Ga", 0.6652, 0.3324, 0.6057], ["Ga", 0.8338, 0.6631, 0.6088], ["Ga", 0.8336, 0.1621, 0.6078], ["N", 0.1613, 0.6583, 0.5935], ["N", 0.3305, 0.9951, 0.5937], ["N", 0.1653, 0.1666, 0.5942], ["N", 0.335, 0.4999, 0.5929], ["N", 0.5022, 0.8327, 0.5943], ["N", 0.4959, 0.3302, 0.5928], ["N", 0.6684, 0.6672, 0.5946], ["N", 0.834, 0.9948, 0.5945], ["N", 0.6655, 0.1626, 0.5939], ["N", 0.8303, 0.4988, 0.5923], ["N", 0.9995, 0.834, 0.5949], ["N", 0.0, 0.3257, 0.5928], ["Ga", 0.1658, 0.6655, 0.5514], ["Ga", 0.3333, 0.9991, 0.5513], ["Ga", 0.1657, 0.1664, 0.5515], ["Ga", 0.3338, 0.5, 0.551], ["Ga", 0.5013, 0.8338, 0.5518], ["Ga", 0.4996, 0.3333, 0.5509], ["Ga", 0.6675, 0.6674, 0.552], ["Ga", 0.8334, 0.9988, 0.552], ["Ga", 0.6664, 0.1657, 0.5516], ["Ga", 0.833, 0.5006, 0.5508], ["Ga", 0.9996, 0.8336, 0.5521], ["Ga", 0.9999, 0.3322, 0.5509], ["N", 0.0, 0.5, 0.5372], ["N", 0.1667, 0.8333, 0.5372], ["N", 0.0, 0.0, 0.5372], ["N", 0.1667, 0.3333, 0.5372], ["N", 0.3333, 0.6667, 0.5372], ["N", 0.3333, 0.1667, 0.5372], ["N", 0.5, 0.5, 0.5372], ["N", 0.6667, 0.8333, 0.5372], ["N", 0.5, 0.0, 0.5372], ["N", 0.6667, 0.3333, 0.5372], ["N", 0.8333, 0.6667, 0.5372], ["N", 0.8333, 0.1667, 0.5372], ["Ga", 0.0, 0.5, 0.4949], ["Ga", 0.1667, 0.8333, 0.4949], ["Ga", 0.0, 0.0, 0.4949], ["Ga", 0.1667, 0.3333, 0.4949], ["Ga", 0.3333, 0.6667, 0.4949], ["Ga", 0.3333, 0.1667, 0.4949], ["Ga", 0.5, 0.5, 0.4949], ["Ga", 0.6667, 0.8333, 0.4949], ["Ga", 0.5, 0.0, 0.4949], ["Ga", 0.6667, 0.3333, 0.4949], ["Ga", 0.8333, 0.6667, 0.4949], ["Ga", 0.8333, 0.1667, 0.4949], ["N", 0.1667, 0.6667, 0.481], ["N", 0.3333, 1.0, 0.481], ["N", 0.1667, 0.1667, 0.481], ["N", 0.3333, 0.5, 0.481], ["N", 0.5, 0.8333, 0.481], ["N", 0.5, 0.3333, 0.481], ["N", 0.6667, 0.6667, 0.481], ["N", 0.8333, 1.0, 0.481], ["N", 0.6667, 0.1667, 0.481], ["N", 0.8333, 0.5, 0.481], ["N", 0.0, 0.8333, 0.481], ["N", 1.0, 0.3333, 0.481], ["Ga", 0.1667, 0.6667, 0.4387], ["Ga", 0.3333, 1.0, 0.4387], ["Ga", 0.1667, 0.1667, 0.4387], ["Ga", 0.3333, 0.5, 0.4387], ["Ga", 0.5, 0.8333, 0.4387], ["Ga", 0.5, 0.3333, 0.4387], ["Ga", 0.6667, 0.6667, 0.4387], ["Ga", 0.8333, 1.0, 0.4387], ["Ga", 0.6667, 0.1667, 0.4387], ["Ga", 0.8333, 0.5, 0.4387], ["Ga", 0.0, 0.8333, 0.4387], ["Ga", 1.0, 0.3333, 0.4387], ["N", 0.0, 0.5, 0.4248], ["N", 0.1667, 0.8333, 0.4248], ["N", 0.0, 0.0, 0.4248], ["N", 0.1667, 0.3333, 0.4248], ["N", 0.3333, 0.6667, 0.4248], ["N", 0.3333, 0.1667, 0.4248], ["N", 0.5, 0.5, 0.4248], ["N", 0.6667, 0.8333, 0.4248], ["N", 0.5, 0.0, 0.4248], ["N", 0.6667, 0.3333, 0.4248], ["N", 0.8333, 0.6667, 0.4248], ["N", 0.8333, 0.1667, 0.4248], ["Ga", 0.0, 0.5, 0.3825], ["Ga", 0.1667, 0.8333, 0.3825], ["Ga", 0.0, 0.0, 0.3825], ["Ga", 0.1667, 0.3333, 0.3825], ["Ga", 0.3333, 0.6667, 0.3825], ["Ga", 0.3333, 0.1667, 0.3825], ["Ga", 0.5, 0.5, 0.3825], ["Ga", 0.6667, 0.8333, 0.3825], ["Ga", 0.5, 0.0, 0.3825], ["Ga", 0.6667, 0.3333, 0.3825], ["Ga", 0.8333, 0.6667, 0.3825], ["Ga", 0.8333, 0.1667, 0.3825], ["N", 0.1667, 0.6667, 0.3686], ["N", 0.3333, 1.0, 0.3686], ["N", 0.1667, 0.1667, 0.3686], ["N", 0.3333, 0.5, 0.3686], ["N", 0.5, 0.8333, 0.3686], ["N", 0.5, 0.3333, 0.3686], ["N", 0.6667, 0.6667, 0.3686], ["N", 0.8333, 1.0, 0.3686], ["N", 0.6667, 0.1667, 0.3686], ["N", 0.8333, 0.5, 0.3686], ["N", 0.0, 0.8333, 0.3686], ["N", 1.0, 0.3333, 0.3686], ["H", 0.3333, 1.0, 0.3465], ["H", 0.1667, 0.1667, 0.3465], ["H", 0.3333, 0.5, 0.3465], ["H", 0.5, 0.8333, 0.3465], ["H", 0.6667, 0.6667, 0.3465], ["H", 0.6667, 0.1667, 0.3465], ["H", 0.8333, 0.5, 0.3465], ["H", 0.0, 0.8333, 0.3465], ["H", 1.0, 0.3333, 0.3465], ["Ga", 0.9999, 0.5018, 0.9994], ["Ga", 0.1701, 0.8354, 0.0015], ["Ga", 0.0023, 0.0015, 0.9982], ["Ga", 0.1703, 0.3316, 0.9978], ["Ga", 0.3344, 0.6684, 0.9986], ["Ga", 0.3317, 0.1682, 0.9996], ["Ga", 0.5003, 0.5081, 0.9983], ["Ga", 0.6677, 0.8393, 0.9994], ["Ga", 0.4998, 0.0035, 0.9978], ["Ga", 0.6685, 0.3413, 0.0005], ["Ga", 0.8368, 0.6719, 0.0009], ["Ga", 0.8362, 0.1711, 0.0066], ["N", 0.1671, 0.6658, 0.0136], ["N", 0.3369, 0.0041, 0.0141], ["N", 0.1654, 0.1653, 0.0137], ["N", 0.3323, 0.5016, 0.0135], ["N", 0.4998, 0.8382, 0.0132], ["N", 0.5005, 0.3392, 0.013], ["N", 0.6702, 0.6732, 0.0134], ["N", 0.8369, 0.0038, 0.0136], ["N", 0.6673, 0.171, 0.013], ["N", 0.835, 0.5034, 0.0142], ["N", 0.0027, 0.8375, 0.0143], ["N", 0.004, 0.3371, 0.0137], ["Ga", 0.1674, 0.6665, 0.0559], ["Ga", 0.334, 0.0009, 0.056], ["Ga", 0.1664, 0.1664, 0.0557], ["Ga", 0.3332, 0.5003, 0.0554], ["Ga", 0.4992, 0.8338, 0.0555], ["Ga", 0.4993, 0.3346, 0.0556], ["Ga", 0.6667, 0.6669, 0.0557], ["Ga", 0.8341, 0.9986, 0.0565], ["Ga", 0.6646, 0.1666, 0.0565], ["Ga", 0.8339, 0.5007, 0.0563], ["Ga", 0.0005, 0.8342, 0.0562], ["Ga", 0.003, 0.3359, 0.0565], ["N", 0.0, 0.5, 0.0701], ["N", 0.1667, 0.8333, 0.0701], ["N", 0.0, 0.0, 0.0701], ["N", 0.1667, 0.3333, 0.0701], ["N", 0.3333, 0.6667, 0.0701], ["N", 0.3333, 0.1667, 0.0701], ["N", 0.5, 0.5, 0.0701], ["N", 0.6667, 0.8333, 0.0701], ["N", 0.5, 0.0, 0.0701], ["N", 0.6667, 0.3333, 0.0701], ["N", 0.8333, 0.6667, 0.0701], ["N", 0.8333, 0.1667, 0.0701], ["Ga", 0.0, 0.5, 0.1124], ["Ga", 0.1667, 0.8333, 0.1124], ["Ga", 0.0, 0.0, 0.1124], ["Ga", 0.1667, 0.3333, 0.1124], ["Ga", 0.3333, 0.6667, 0.1124], ["Ga", 0.3333, 0.1667, 0.1124], ["Ga", 0.5, 0.5, 0.1124], ["Ga", 0.6667, 0.8333, 0.1124], ["Ga", 0.5, 0.0, 0.1124], ["Ga", 0.6667, 0.3333, 0.1124], ["Ga", 0.8333, 0.6667, 0.1124], ["Ga", 0.8333, 0.1667, 0.1124], ["N", 0.1667, 0.6667, 0.1263], ["N", 0.3333, 1.0, 0.1263], ["N", 0.1667, 0.1667, 0.1263], ["N", 0.3333, 0.5, 0.1263], ["N", 0.5, 0.8333, 0.1263], ["N", 0.5, 0.3333, 0.1263], ["N", 0.6667, 0.6667, 0.1263], ["N", 0.8333, 1.0, 0.1263], ["N", 0.6667, 0.1667, 0.1263], ["N", 0.8333, 0.5, 0.1263], ["N", 0.0, 0.8333, 0.1263], ["N", 1.0, 0.3333, 0.1263], ["Ga", 0.1667, 0.6667, 0.1687], ["Ga", 0.3333, 1.0, 0.1687], ["Ga", 0.1667, 0.1667, 0.1687], ["Ga", 0.3333, 0.5, 0.1687], ["Ga", 0.5, 0.8333, 0.1687], ["Ga", 0.5, 0.3333, 0.1687], ["Ga", 0.6667, 0.6667, 0.1687], ["Ga", 0.8333, 1.0, 0.1687], ["Ga", 0.6667, 0.1667, 0.1687], ["Ga", 0.8333, 0.5, 0.1687], ["Ga", 0.0, 0.8333, 0.1687], ["Ga", 1.0, 0.3333, 0.1687], ["N", 0.0, 0.5, 0.1825], ["N", 0.1667, 0.8333, 0.1825], ["N", 0.0, 0.0, 0.1825], ["N", 0.1667, 0.3333, 0.1825], ["N", 0.3333, 0.6667, 0.1825], ["N", 0.3333, 0.1667, 0.1825], ["N", 0.5, 0.5, 0.1825], ["N", 0.6667, 0.8333, 0.1825], ["N", 0.5, 0.0, 0.1825], ["N", 0.6667, 0.3333, 0.1825], ["N", 0.8333, 0.6667, 0.1825], ["N", 0.8333, 0.1667, 0.1825], ["Ga", 0.0, 0.5, 0.2249], ["Ga", 0.1667, 0.8333, 0.2249], ["Ga", 0.0, 0.0, 0.2249], ["Ga", 0.1667, 0.3333, 0.2249], ["Ga", 0.3333, 0.6667, 0.2249], ["Ga", 0.3333, 0.1667, 0.2249], ["Ga", 0.5, 0.5, 0.2249], ["Ga", 0.6667, 0.8333, 0.2249], ["Ga", 0.5, 0.0, 0.2249], ["Ga", 0.6667, 0.3333, 0.2249], ["Ga", 0.8333, 0.6667, 0.2249], ["Ga", 0.8333, 0.1667, 0.2249], ["N", 0.1667, 0.6667, 0.2387], ["N", 0.3333, 1.0, 0.2387], ["N", 0.1667, 0.1667, 0.2387], ["N", 0.3333, 0.5, 0.2387], ["N", 0.5, 0.8333, 0.2387], ["N", 0.5, 0.3333, 0.2387], ["N", 0.6667, 0.6667, 0.2387], ["N", 0.8333, 1.0, 0.2387], ["N", 0.6667, 0.1667, 0.2387], ["N", 0.8333, 0.5, 0.2387], ["N", 0.0, 0.8333, 0.2387], ["N", 1.0, 0.3333, 0.2387], ["H", 0.3333, 1.0, 0.2608], ["H", 0.1667, 0.1667, 0.2608], ["H", 0.3333, 0.5, 0.2608], ["H", 0.5, 0.8333, 0.2608], ["H", 0.6667, 0.6667, 0.2608], ["H", 0.6667, 0.1667, 0.2608], ["H", 0.8333, 0.5, 0.2608], ["H", 0.0, 0.8333, 0.2608], ["H", 1.0, 0.3333, 0.2608], ["O", 0.7258, 0.4315, 0.7941], ["Ga", 0.9587, 0.808, 0.7284], ["O", 0.1548, 0.8059, 0.6471], ["Ga", 0.5364, 0.3782, 0.7887], ["O", 0.7911, 0.8981, 0.8719], ["O", 0.817, 0.8239, 0.709], ["O", 0.4981, 0.8107, 0.8402], ["O", 0.248, 0.6132, 0.788], ["O", 0.1965, 0.3525, 0.6484], ["O", 0.0958, 0.9071, 0.9095], ["O", 0.5386, 0.8129, 0.7759], ["O", 0.979, 0.4783, 0.9595], ["O", 0.7247, 0.2121, 0.7528], ["O", 0.1892, 0.657, 0.9055], ["Y", 0.1805, 0.9311, 0.86], ["O", 0.0011, 0.3933, 0.8939], ["O", 0.477, 0.2571, 0.9109], ["Y", 0.6782, 0.6541, 0.675], ["O", 0.47, 0.9763, 0.6486], ["Ga", 0.1764, 0.1908, 0.6643], ["O", 0.6365, 0.1706, 0.847], ["O", 0.0262, 0.5064, 0.7471], ["O", 0.7467, 0.7591, 0.8074], ["O", 0.508, 0.1597, 0.6948], ["O", 0.0749, 0.0051, 0.8255], ["Y", 0.2208, 0.0127, 0.7886], ["Y", 0.5006, 0.959, 0.8059], ["O", 0.3594, 0.8633, 0.7083], ["O", 0.8396, 0.6546, 0.6489], ["Y", 0.2061, 0.7465, 0.7439], ["O", 0.2663, 0.2391, 0.7], ["O", 0.3017, 0.4925, 0.8372], ["Ga", 0.1484, 0.6565, 0.8146], ["Y", 0.4919, 0.8253, 0.6767], ["O", 0.2562, 0.165, 0.8709], ["O", 0.2103, 0.2063, 0.7828], ["Y", 0.465, 0.6384, 0.8075], ["O", 0.8674, 0.6697, 0.961], ["O", 0.8733, 0.0105, 0.7583], ["Y", 0.4883, 0.3213, 0.6726], ["O", 0.443, 0.5992, 0.6964], ["O", 0.509, 0.4979, 0.6468], ["O", 0.4971, 0.0319, 0.9579], ["O", 0.4322, 0.3153, 0.821], ["Y", 0.0966, 0.1613, 0.7427], ["O", 0.3416, 0.6639, 0.646], ["Y", 0.209, 0.2602, 0.8306], ["Ga", 0.0132, 0.3983, 0.7133], ["Ga", 0.84, 0.5034, 0.9432], ["O", 0.1509, 0.5382, 0.6916], ["O", 0.8192, 0.1333, 0.6468], ["Ga", 0.2835, 0.5176, 0.6713], ["O", 0.6656, 0.8689, 0.9606], ["O", 0.8408, 0.6718, 0.7553], ["O", 0.6598, 0.0114, 0.7002], ["O", 0.6656, 0.7034, 0.9164], ["O", 0.5058, 0.5481, 0.9599], ["O", 0.3308, 0.4841, 0.9061], ["Y", 0.7093, 0.7865, 0.7602], ["O", 0.1009, 0.761, 0.7898], ["Y", 0.7313, 0.2315, 0.6717], ["O", 0.3401, 0.1744, 0.96], ["Y", 0.151, 0.4655, 0.9317], ["Y", 0.5141, 0.4705, 0.9156], ["O", 0.0135, 0.1395, 0.9085], ["Y", 0.7471, 0.4319, 0.7415], ["Y", 0.8618, 0.9724, 0.829], ["O", 0.9711, 0.2148, 0.7086], ["O", 0.2103, 0.7246, 0.8506], ["O", 0.3099, 0.1504, 0.647], ["O", 0.3707, 0.9503, 0.7669], ["O", 0.0668, 0.7524, 0.7094], ["Y", 0.9999, 0.6113, 0.6702], ["Ga", 0.1222, 0.4448, 0.7705], ["O", 0.671, 0.354, 0.9594], ["Y", 0.5769, 0.9837, 0.876], ["Ga", 0.5063, 0.1936, 0.9447], ["Y", 0.8303, 0.2866, 0.8217], ["O", 0.7545, 0.1017, 0.9035], ["O", 0.9409, 0.4345, 0.6438], ["Y", 0.8457, 0.0161, 0.6818], ["O", 0.0189, 0.0336, 0.6515], ["O", 0.7355, 0.0662, 0.8041], ["Ga", 0.5215, 0.7141, 0.9412], ["O", 0.3478, 0.0146, 0.8265], ["O", 0.3889, 0.9877, 0.8891], ["Y", 0.3405, 0.6398, 0.8732], ["O", 0.9829, 0.2843, 0.7864], ["O", 0.6192, 0.4808, 0.7068], ["O", 0.9734, 0.511, 0.8266], ["O", 0.9534, 0.1998, 0.8463], ["Y", 0.3247, 0.8517, 0.928], ["O", 0.2117, 0.4019, 0.7428], ["O", 0.5887, 0.482, 0.8707], ["Y", 0.4198, 0.4345, 0.732], ["Y", 0.8095, 0.9503, 0.9211], ["Y", 0.7659, 0.6847, 0.8769], ["Ga", 0.0194, 0.8315, 0.945], ["Y", 0.2977, 0.9684, 0.6749], ["O", 0.6747, 0.8316, 0.6516], ["Y", 0.5266, 0.059, 0.7319], ["O", 0.6366, 0.3146, 0.6446], ["O", 0.8432, 0.5596, 0.9064], ["O", 0.5276, 0.54, 0.7727], ["Y", 0.4844, 0.2398, 0.8611], ["Y", 0.0084, 0.579, 0.876], ["O", 0.4885, 0.8048, 0.9085], ["Ga", 0.8225, 0.137, 0.7682], ["O", 0.9507, 0.7268, 0.852], ["O", 0.5087, 0.2956, 0.7527], ["O", 0.1704, 0.834, 0.962], ["O", 0.1584, 0.3114, 0.9593], ["Ga", 0.9283, 0.2102, 0.8857], ["O", 0.9871, 0.9729, 0.9582], ["O", 0.3417, 0.6787, 0.9584], ["Y", 0.1995, 0.1457, 0.9194], ["O", 0.8527, 0.4106, 0.7016], ["O", 0.1054, 0.9653, 0.7447], ["Y", 0.8769, 0.653, 0.8048]]}, "definitions": "The barrier for holes is the channel's valence edge less the insulator's, and that for electrons is the insulator's conduction edge less the channel's. By our own rule, the glass's valence edge passes over one filled level for every 20 anions, which in oxides usually puts it 0.2 to 0.7 eV under the highest, and with nitrogen can put it further. Its conduction edge passes over up to as many empty levels that are spread over fewer than ten atoms.", "run_times": ["r²SCAN and HSE06 on the channel's crystal (4 atoms): 11 s on 16 vCPUs (Intel Xeon).", "melt, quench and vibrations of the glass with PET-MAD, 6 runs (100 atoms): 1,458 to 2,044 s each on 4 vCPUs (AMD EPYC).", "r²SCAN relaxation of the glass in the DFT code, 6 runs (100 atoms): 153 to 437 s each on 16 vCPUs (AMD EPYC, Intel Xeon).", "levels of the glass in the DFT code, once with HSE06 and twice with dielectric-dependent PBE0, 6 runs (100 atoms): 248 to 917 s each on 16 vCPUs (AMD EPYC, Intel Xeon).", "melt and quench of the insulator on the channel with PET-MAD, 10 runs (287 atoms): 673 to 2,195 s each on 16 vCPUs (AMD EPYC, Intel Xeon).", "r²SCAN relaxation of the stack in the DFT code, 10 runs (377 atoms): 387 to 1,108 s each on 16 vCPUs (Intel Xeon)."]}